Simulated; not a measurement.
{"formula": "Hf2ZrCu9", "space_group": "R-3m", "property": "magnetic ground state among collinear orders", "method": {"name": "r²SCAN", "program": "dft", "known_error": "On metals with no moment on V to Ni or in an f shell in our tests, it told rightly whether a magnet has a net moment or is an antiferromagnet in 4 of 7, gave moments to 7 of 18 that have no magnetic order, and made weak magnets' moments several times too large. Its competing phases and elements may have used any of our builds. Put on one zero, their energies agreed within 0.13 meV per atom in nine of ten, but about one magnetic run in fifty ended in another state."}, "notes": ["The moments are spins alone, and a site's is that within a sphere whose radius is about 0.4 of its atom's shortest bond.", "The values with spin–orbit coupling rest on a further run, with no atom moved and the spins started along c. All the others leave it out.", "r²SCAN can give a metal moments that are too large, or that the real one lacks, and can choose the wrong order."], "caution": "Some of these results are doubtful; see the notes after them.", "values": {"magnetic_order": "ferromagnetic", "kind_of_order_is_decided_in_this_method": false, "net_moment_μB_per_formula_unit": 0.97, "magnetisation_T": 0.067, "site_moments_μB": {"Hf": 0.09, "Zr": 0.24}, "spin_polarisation_at_fermi_level_percent": -9, "with_spin_orbit": {"sizes_of_spin_moments_μB": {"Zr": 0.25}, "net_spin_moment_μB_per_formula_unit": 0.84}, "without_it_on_the_same_k_points": {"sizes_of_spin_moments_μB": {"Zr": 0.25}, "net_spin_moment_μB_per_formula_unit": 0.85}, "list_of_orders": [{"order": "parallel spins", "energy_meV_per_magnetic_atom": 0}, {"order": "spins opposed in none of the Zr–Zr pairs at 4.91 Å and all at 8.54 Å", "energy_meV_per_magnetic_atom": 2.2}, {"order": "spins opposed in 1/3 of the Zr–Zr pairs at 4.91 Å and 1/6 at 8.54 Å", "energy_meV_per_magnetic_atom": 13.9}, {"order": "spins opposed in 2/3 of the Zr–Zr pairs at 4.91 Å and 2/3 at 8.54 Å", "energy_meV_per_magnetic_atom": 15.9}]}, "structure": {"cell": {"a": 4.917, "c": 24.149}, "sites": [["Hf", "6c", 0, 0, 0.1382], ["Zr", "3a", 0, 0, 0], ["Cu", "3b", 0, 0, 0.5], ["Cu", "6c", 0, 0, 0.3331], ["Cu", "18h", 0.1653, 0.8347, 0.2495]], "relaxed_in": "r²SCAN", "starting_structure": "a calculated one from the Alexandria database"}, "ground_state": {"method": "r²SCAN", "program": "dft", "energy_above_hull_meV_per_atom": 75}, "notes_on_the_results": {"notes": ["By their coarse meshes of k-points, the list's energies can be several meV off.", "The polarisation is averaged over about 0.1 eV, and is negative since it favours the minority spin.", "The magnetic order is undecided, since the lowest states are too close to rank with confidence. One of them has opposed spins and no net moment, and the values are for another.", "This is the lowest state found from six collinear starts. The list's distances and energies, per Zr, are from rougher runs with fewer k-points, on the structure relaxed from parallel spins. With the two compared states relaxed and with the full k-points, the best other state lies 3.5 meV per Zr higher. Most of the moment lies outside the spheres of the atoms that count as magnetic, so these energies aren't couplings between those atoms' spins. The list leaves out further states, from +16.6 up."]}}